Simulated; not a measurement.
{"formula": "CaSi2", "space_group": "R-3m", "property": "Seebeck coefficient against doping and temperature", "of": {"carriers": "holes"}, "method": {"name": "Boltzmann equation at a constant relaxation time, on r²SCAN's bands with spin–orbit coupling", "program": "The DFT code and BoltzTraP2 26.3.1", "known_error": "In our tests on six undoped semimetals at 300 K, it had the wrong sign in four, and missed the measured coefficients by 9 to 177 μV/K. In later tests with the DFT code on ScAs and WSi₂, whose bands overlap by over 1 eV, it had the right signs, and missed their small coefficients by up to 7 μV/K. Our only test on a doped crystal whose bands overlap by over 0.1 eV in r²SCAN was Cu₃SbSe₄, which is really a semiconductor, and there it missed measured coefficients by up to 340 μV/K. Our checks add no k-points between the lines that a note describes, so a value can occasionally be off by several times what they show, above all where many bands cross near an edge, as in a supercell."}, "notes": ["Each mass is that of one parabolic band with as many holes and the same conductivity or Seebeck coefficient. Those are of the holes alone, and count the undoped crystal's own among them.", "The values without an axis are for grains of all orientations side by side.", "While one sign of carrier conducts, the coefficient depends on how the relaxation time changes with energy, and not on its length. The second set of values has scattering in proportion to the density of states, which in doped crystals missed measurements by more, nearly always falling short, and sometimes had the wrong sign. Among undoped semimetals it had the measured sign in CoSi, NbP, NbAs, TaAs and ScAs, but on r²SCAN's bands not in Fe₂VAl.", "Doping only moves the Fermi level in the static crystal's bands, which is crude at 10²¹ per cm³. Phonon drag and polarons are left out, and whether the crystal can be so doped or so heated isn't calculated."], "caution": "Some of these results are doubtful; see the notes after them.", "structure": {"cell": {"a": 3.867, "c": 30.38}, "sites": [["Ca", "6c", 0, 0, 0.0802], ["Si", "6c", 0, 0, 0.1824], ["Si", "6c", 0, 0, 0.3468]], "relaxed_in": "r²SCAN", "starting_structure": "a calculated one from the Materials Project"}, "values": {"net_doping_per_cm3": [1e+18, 1e+19, 1e+20, 1e+21], "seebeck_coefficient_microvolt_per_K": {"300 K": [-10, -10, -11, -14], "600 K": [-20, -20, -20, -21], "900 K": [-27, -27, -28, -24]}, "seebeck_coefficient_with_scattering_by_density_of_states_microvolt_per_K": {"300 K": [-10, -10, -11, -5], "600 K": [-17, -17, -17, 0], "900 K": [-16, -16, -16, 3]}, "seebeck_coefficient_by_axis_microvolt_per_K": {"a": {"300 K": [-16, -16, -17, -26], "600 K": [-32, -32, -33, -41], "900 K": [-44, -45, -46, -50]}, "c": {"300 K": [9, 9, 9, 7], "600 K": [18, 18, 18, null], "900 K": [26, 26, 26, null]}}, "conductivity_over_relaxation_time_1e18_per_ohm_m_s": {"300 K": [140, 140, 140, 110], "600 K": [140, 140, 140, 110], "900 K": [140, 140, 140, 110]}, "conductivity_over_relaxation_time_by_axis_1e18_per_ohm_m_s": {"a": {"300 K": [160, 160, 150, 100], "600 K": [160, 160, 150, 110], "900 K": [160, 160, 150, 110]}, "c": {"300 K": [100, 100, 100, 120], "600 K": [100, 100, 100, 120], "900 K": [100, 100, 100, 120]}}, "undoped_seebeck_coefficient_microvolt_per_K": {"300 K": -10, "600 K": -20, "900 K": -27}, "undoped_seebeck_coefficient_with_scattering_by_density_of_states_microvolt_per_K": {"300 K": -10, "600 K": -17, "900 K": -16}, "undoped_seebeck_coefficient_by_axis_microvolt_per_K": {"a": {"300 K": -16, "600 K": -32, "900 K": -44}, "c": {"300 K": 9, "600 K": 18, "900 K": 26}}, "undoped_conductivity_over_relaxation_time_1e18_per_ohm_m_s": {"300 K": 140, "600 K": 140, "900 K": 140}, "undoped_conductivity_over_relaxation_time_by_axis_1e18_per_ohm_m_s": {"a": {"300 K": 160, "600 K": 160, "900 K": 160}, "c": {"300 K": 100, "600 K": 100, "900 K": 100}}, "undoped_carriers_of_each_sign_per_cm3": {"300 K": 1e+21, "600 K": 1e+21, "900 K": 1.1e+21}, "fermi_level_below_the_valence_band_top_eV": {"300 K": [1.03, 1.03, 1.04, 1.18], "600 K": [1.03, 1.03, 1.04, 1.18], "900 K": [1.03, 1.03, 1.04, 1.19]}, "conductivity_mass_in_electron_masses": {"300 K": [0.47, 0.47, 0.47, 0.52], "600 K": [0.47, 0.47, 0.48, 0.53], "900 K": [0.48, 0.48, 0.48, 0.54]}, "seebeck_mass_in_electron_masses": {"300 K": [0.36, 0.36, 0.36, null], "600 K": [0.36, 0.36, 0.36, null], "900 K": [0.36, 0.36, 0.36, 0.4]}, "overlap_of_these_bands_eV": 1.33}, "ground_state": {"method": "r²SCAN", "program": "dft", "energy_above_hull_meV_per_atom": 0, "magnetic_order": "none"}, "notes_on_the_results": {"notes": ["The undoped crystal's own electrons and holes change the coefficient by 10 μV/K or more up to 10²¹ per cm³ at 300 K, up to 10²¹ at 600 K and up to 10²¹ at 900 K, and the second set's often at heavier doping and lower temperature too. Those values, of which some even have their sign reversed, hang on the overlap, and on giving electrons and holes the same relaxation time. r²SCAN can close a real gap. HSE06 gives these bands no gap.", "The bands have an overlap of 1.33 eV, against an overlap of 1.23 eV without spin–orbit coupling. A narrow gap or an overlap can change much with the method, and these results with it.", "Within 0.3 eV of their top, the valence bands have maxima at a point near k = (0.03, 0.02, 0.01) (one valley). Here k is in the reciprocal axes of the conventional cell. Valleys with a barrier of under 15 meV between them count as one. Where two bands cross, the interpolation can make the crossing look like a valley.", "The sums count the calculated bands' states within 1.2 eV of the band edges, with BoltzTraP2's limit on the Fermi function's argument (fd._FD_XMAX) set to 60. For the second set, our script finds the mean squared velocity at each energy in bins of 0.005 meV, on up to eight randomly shifted k-meshes.", "BoltzTraP2 interpolated the bands from 3,018 k-points that symmetry leaves distinct, and misses further points in and around the overlap by about 1 meV. The crystal's lattice planes lie up to 10.1 Å apart, so each k-point near a band edge was put on a line of 12 across the zone, at right angles to those planes. As a check, the sums were repeated with lines of half as many, and with a Fourier series that is smoother from one line to the next, and on a coarser mesh of the interpolated bands, each time with other random shifts. That changes the given tables of Seebeck coefficients and conductivities by 5% or less, with a coefficient's size taken as at least 86 μV/K and at most 500. Any that it changes by over 5%, or doesn't give, is null, as is an axis's coefficient wherever its conductivity is. So is any mass or power factor that rests on one, or itself changes by over 10%, or whose best doping isn't settled.", "If the real crystal has a gap, even HSE06 may leave it too narrow or closed, since the structure was relaxed without one, which can move the bonds that set it.", "The undoped values hang on the overlap, and the coefficient above all on the assumption that electrons and holes have the same relaxation time.", "No doping that was calculated gives the coefficient the carriers' own sign, so they have no power factor."]}, "run_times": {"this_property": ["r²SCAN+SOC single point with band energies, 4 runs (6 atoms, 432 k-points): from 13 s (bands at 49 k-points) to 20 s (bands at 268 k-points) on 16 vCPUs (Intel Xeon), summing to 63 s.", "r²SCAN+SOC single point with band energies, 9 runs (6 atoms, 432 k-points): from 52 s to 2.2 min (both of those: bands at 244 k-points) on 4 vCPUs (Intel Xeon), summing to 16 min.", "BoltzTraP2, band interpolation and Boltzmann transport, 3 runs (6 atoms, 10 bands): from 3.2 min (2,582 irreducible k-points) to 4.5 min (3,018 irreducible k-points) on 16 vCPUs, summing to 11 min.", "BoltzTraP2, band interpolation and Boltzmann transport (6 atoms, 10 bands, 3,018 irreducible k-points): 1.7 min on 4 vCPUs (AMD EPYC).", "BoltzTraP2, band interpolation and search for valleys (6 atoms, 10 bands, 830 irreducible k-points): 32 s on 4 vCPUs (AMD EPYC).", "Together these used 4.5 vCPU-hours."]}}